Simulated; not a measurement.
{"formula": "LiPtF5", "space_group": "C2/c", "property": "Bader charges", "method": {"name": "r²SCAN, with Bader's analysis of the density", "program": "our DFT code", "known_error": "In our tests on over 100 crystals, our DFT code's and VASP's mean charges of an element differed by 0.01 e in the median, and by about 0.3 e at most, in perchlorates, where our DFT code's match a calculation with all the electrons."}, "notes": ["Sites are numbered by element in the order of the structure's list, and are given only where an element's atoms differ by 0.05 e or more.", "A Bader charge is not an oxidation state: in a salt it's usually smaller, and in an alloy it also counts how the atoms share the space.", "Our own script averages the atoms' charges, and gives any maximum of the density on a bond between two like atoms of a non-metal or metalloid to those atoms.", "The values leave out spin–orbit coupling."], "caution": "The crystal's structure or ground state is in some doubt; see the notes after the results.", "structure": {"cell": {"a": 7.782, "b": 7.367, "c": 7.337, "beta": 117.21}, "sites": [["Li", "4e", 0, 0.4119, 0.25], ["Pt", "4a", 0, 0, 0], ["F", "4e", 0, 0.9013, 0.25], ["F", "8f", 0.0492, 0.2497, 0.4598], ["F", "8f", 0.2262, 0.4516, 0.8489]], "relaxed_in": "r²SCAN", "starting_structure": "a calculated one from the Alexandria database"}, "values": {"mean_charges_e": {"Li": 0.92, "Pt": 2.08, "F": -0.6}, "charges_of_unlike_sites_e": {"F1": -0.5, "F2": -0.62, "F3": -0.62}, "mean_basin_volumes_Å3": {"Li": 3.1, "Pt": 12.4, "F": 15.6}}, "ground_state": {"method": "r²SCAN", "program": "our DFT code", "energy_above_hull_meV_per_atom": 44, "magnetic_order": "none"}, "notes_on_the_results": {"notes": ["The remaining notes are on the crystal's structure and ground state.", "In our tests on compounds of Rh, Ir, Pd, Pt or Au with oxygen or a halogen, so narrow a gap in r²SCAN was typically 45 to 65% narrower than HSE06's, which may itself be too wide."]}, "run_times": {"this_property": ["Our DFT code, r²SCAN single point with Bader charges (14 atoms, 243 k-points): 8 s on 16 vCPUs (Intel Xeon)."]}}